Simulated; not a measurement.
{"formula": "MnCu7", "space_group": "Fm-3m", "property": "surface energy and work function", "of": {"face": "(1 1 1)", "terminations": ["MnCu3, with 4 Cu at 2.09 Å beneath it as cut", "4 Cu, with MnCu3 at 2.09 Å beneath it as cut"]}, "method": {"name": "r²SCAN on a slab", "program": "dft", "known_error": "In our r²SCAN tests on four faces of Fe and Ni, work functions were 0.25 to 1.0 eV too low, and Fe's mean surface energy matched measurement; other magnets' are untested."}, "notes": ["The slab was started in the crystal's magnetic order, and no other was tried at the face.", "The surface stress is rough: in our test on one face of a metal, it went from 0.8 to 1.9 N/m with the mesh and the thickness.", "The moments are sizes, for each element's outermost atoms, however deep those lie. Each is within a sphere whose radius is about 0.4 of its atom's shortest bond, so a change in that bond at the face changes the value by that alone.", "The cut breaks 39.6 Cu–Cu (2.56 to 2.57 Å) and 13.2 Mn–Cu (2.56 to 2.57 Å) bonds per nm², for the two new faces together.", "The slab's two sides differ, so its energy and stress are their means, and any pair of numbers is in the order of the terminations.", "The slab is bare and stoichiometric. A learned potential (PET-OMat) chose its cut and starting positions, from which r²SCAN relaxed it, with its middle held. A reconstruction may have been missed, and no other thickness was tried.", "The remaining notes are on the crystal's structure and ground state.", "r²SCAN can give a metal moments that are too large, or that the real one lacks, and can choose the wrong order."], "caution": "The crystal's structure or ground state is in some doubt; see the notes after the results.", "structure": {"cell": {"a": 7.248}, "sites": [["Mn", "4a", 0, 0, 0], ["Cu", "4b", 0.5, 0.5, 0.5], ["Cu", "24d", 0, 0.25, 0.25]], "relaxed_in": "r²SCAN", "starting_structure": "an ordered model of a disordered alloy, made by putting other elements into a structure from the Materials Project or the Crystallography Open Database and relaxing it with the learned potential PET-OMat", "slab": {"atoms": 48, "thickness_A": 12.6, "surface_cell": {"a": 5.11, "b": 8.9, "gamma": 90.0}}}, "values": {"mean_surface_energy_J_per_m2": 1.49, "work_function_eV": [4.58, 4.78], "mean_tensile_surface_stress_averaged_over_directions_N_per_m": 1.8, "outer_atoms_move_out_from_slab_middle_A": [{"Cu": -0.1, "Mn": 0.21}, {"Cu": -0.04}], "moment_within_spheres_of_topmost_atoms_μB": [{"Mn": 4.16}, {"Mn": 3.89}], "their_moment_within_spheres_in_the_crystal_μB": [{"Mn": 3.89}, {"Mn": 3.89}]}, "ground_state": {"method": "r²SCAN", "program": "dft", "energy_above_hull_meV_per_atom": 37, "magnetic_order": "antiferromagnetic"}, "notes_on_the_results": {"notes": ["The remaining notes are on the crystal's structure and ground state.", "In its magnetic order, a distortion strains the crystal by up to 0.5%, which is averaged out in the structure that is given."]}, "run_times": {"this_property": ["The learned potential PET-OMat, first guess at the structure, which DFT may not use (16 atoms): 10 s on 4 vCPUs (AMD EPYC).", "The learned potential PET-OMat, screening and relaxations of candidate slabs, 3 runs (at most 96 atoms): from 29 s (1 face) to 78 s (6 faces) on 16 vCPUs, summing to 2.3 min.", "r²SCAN relaxation in a fixed cell, 4 runs (spin-polarised, cell with vacuum, 4 steps): from 67 s (32 atoms, 64 k-points) to 4.4 min (48 atoms, 40 k-points) on 16 vCPUs (AMD EPYC), summing to 9.5 min.", "r²SCAN single point, 5 runs (spin-polarised): from 64 s (16 atoms, 1,144 k-points) to 4.7 min (48 atoms, 77 k-points, cell with vacuum) on 16 vCPUs, summing to 11 min.", "r²SCAN single point (16 atoms, 1,232 k-points, spin-polarised): 6 s on one H100 GPU.", "r²SCAN single point (16 atoms, 1,089 k-points, spin-polarised): 3.3 min on 4 vCPUs (Intel Xeon Platinum 8375C).", "Together these used 6.3 vCPU-hours and 6 s of an H100.", "These runs were for 4 cuts of its faces together."]}}